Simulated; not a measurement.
{"formula": "C10H5F5Fe", "space_group": "P2_1/m", "property": "Mössbauer parameters", "of": {"nucleus": "57Fe"}, "method": {"name": "r²SCAN+rVV10", "program": "dft", "known_error": "In our tests its isomer shifts missed 37 measured ones by 0.07 mm/s on average, and its splittings were typically a quarter off, but far more in FeSi, FeP and FeSe and where d orbitals are nearly degenerate."}, "notes": ["The parameters are for atoms at rest. Velocities are for the γ ray of 14.41 keV. The splitting has the sign of eQVzz, for the excited level's tabulated quadrupole moment Q of +160 mb (Stone, IAEA, INDC(NDS)-0833, 2021).", "The isomer shift is against α-iron, at room temperature, from the density at the nucleus by a straight line that is fitted to the measured shifts of 37 sites.", "The remaining notes are on the crystal's structure and ground state.", "In a crystal of molecules, the gap in r²SCAN+rVV10 was typically 35 to 45% narrower than by G₀W₀ in our tests."], "values": {"sites": {"Fe": {"isomer_shift_mm_per_s": 0.36, "quadrupole_splitting_mm_per_s": 2.64, "Vzz_1e21_V_per_m2": 15.9, "asymmetry": 0.01, "Vzz_axis": "along a"}}}, "structure": {"cell": {"a": 6.564, "b": 9.902, "c": 7.163, "beta": 112.49}, "sites": [["Fe", "2e", 0.0109, 0.25, 0.272], ["C", "2e", 0.1744, 0.25, 0.0883], ["C", "2e", 0.6844, 0.25, 0.0889], ["C", "4f", 0.1768, 0.6779, 0.5788], ["C", "4f", 0.2276, 0.1335, 0.2149], ["C", "4f", 0.2628, 0.6334, 0.784], ["C", "4f", 0.314, 0.1783, 0.4193], ["H", "2e", 0.622, 0.25, 0.9258], ["H", "4f", 0.1174, 0.6142, 0.4466], ["H", "4f", 0.279, 0.5298, 0.834], ["F", "2e", 0.1032, 0.25, 0.8869], ["F", "4f", 0.2116, 0.0054, 0.1533], ["F", "4f", 0.3944, 0.1011, 0.5838]], "relaxed_in": "r²SCAN+rVV10", "starting_structure": "a measured one from the Crystallography Open Database"}, "ground_state": {"method": "r²SCAN+rVV10", "program": "dft", "energy_above_hull_meV_per_atom": 483, "magnetic_order": "none"}, "notes_on_the_results": {"notes": ["By Löwdin's projections, Fe's d orbitals hold 6.93 electrons, and dxy + dx²−y² − (dxz + dyz)/2 − dz² is +0.73, with z along the axis of Vzz. These counts move charge from anions to cations, so they compare only between sites with like neighbours, and to about 0.03 electron. A positive imbalance makes Vzz more positive, but uneven p orbitals, which aren't counted, often outweigh it.", "The remaining notes are on the crystal's structure and ground state.", "Its volume ends 5% smaller than in the measured structure from which it began. The calculation leaves out thermal and zero-point expansion."]}, "run_times": {"this_property": ["r²SCAN+rVV10 single point with electric field gradients (42 atoms, 90 k-points): 18 s on 16 vCPUs (AMD EPYC).", "r²SCAN+rVV10 single point (42 atoms, 90 k-points): 26 s on 16 vCPUs (AMD EPYC).", "Together these used 12 vCPU-minutes."]}}